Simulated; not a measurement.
{"series": "Loss of Cl from HfClZ3 as a radical, in the gas", "what_changes": "the ligand Z, which stays", "about": "These values are gathered from the members' own records, and the series may have further members that aren't given here. A pair of members is compared in the methods that have both. The methods disagree on it if two put it in opposite orders, each by more than any stated margin, and it's otherwise too close to tell if one is within that margin. Signs are counted likewise. A percentage is null where the mean size is within the margin. Agreement between methods doesn't show that they're right.", "quantities": [{"quantity": "the reaction's enthalpy at 298 K, in kJ/mol", "methods_and_checks": ["Single points, in Gaussian bases, on PBE0-D3(BJ) structures, with shared vibrational and spin–orbit terms. CCSD(T) is in a triple-zeta basis, with MP2's correction to quadruple zeta. A member may never have been made. The check that follows covers only the members that are marked as within it. On 30 measured transition metals' bond enthalpies (nearly all to F, Cl or methyl, and none of them to Zr or Hf), ωB97M-V is off by a mean of 18 kJ/mol (4.8%), and passes the marks that were set beforehand."], "members": [{"member": "HfF3Cl (Z = F)", "ωB97M-V": 512.7, "PBE0-D3(BJ)": 503.6, "r²SCAN-D4": 510.6, "ωB97M(2)": 507.7, "CCSD(T)": 509.7}, {"member": "HfCl4 (Z = Cl)", "ωB97M-V": 503.4, "PBE0-D3(BJ)": 499.5, "r²SCAN-D4": 505.4, "ωB97M(2)": 502.4, "CCSD(T)": 501.2}, {"member": "HfCl(NH2)3 (Z = NH2, amido)", "ωB97M-V": 535.0, "PBE0-D3(BJ)": 522.8, "r²SCAN-D4": 527.1, "ωB97M(2)": 530.8, "CCSD(T)": 527.3}, {"member": "HfCl(NMe2)3 (Z = NMe2, dimethylamido)", "ωB97M-V": 551.8, "PBE0-D3(BJ)": 538.2, "r²SCAN-D4": 541.9, "ωB97M(2)": 548.3, "CCSD(T)": 543.3}, {"member": "HfCl(OH)3 (Z = OH, hydroxo)", "ωB97M-V": 519.0, "PBE0-D3(BJ)": 508.8, "r²SCAN-D4": 514.0, "ωB97M(2)": 512.6, "CCSD(T)": 512.6}, {"member": "HfCl(OMe)3 (Z = OMe, methoxo)", "ωB97M-V": 523.2, "PBE0-D3(BJ)": 512.4, "r²SCAN-D4": 516.1, "ωB97M(2)": 517.6, "CCSD(T)": 517.2}, {"member": "HfCl(OiPr)3 (Z = OiPr, isopropoxo)", "ωB97M-V": 529.5, "PBE0-D3(BJ)": 519.8, "r²SCAN-D4": 521.1, "ωB97M(2)": 523.0}], "agreement": {"margin": 4.0, "all methods": {"on_each_member's_sign": {"agree": 7, "disagree": 0}, "on_each_pair's_order": {"agree": 18, "disagree": 0, "too_close_to_tell": 3}}, "PBE0-D3(BJ) against ωB97M-V": {"on_each_member's_sign": {"agree": 7, "disagree": 0}, "on_each_pair's_order": {"agree": 19, "disagree": 0, "too_close_to_tell": 2}, "mean_difference": -9.93, "mean_absolute_difference_as_percent_of_the_mean_size": 1.9, "mean_absolute_difference_in_changes_between_members_as_percent_of_their_mean_size": 18.2}, "r²SCAN-D4 against ωB97M-V": {"on_each_member's_sign": {"agree": 7, "disagree": 0}, "on_each_pair's_order": {"agree": 19, "disagree": 0, "too_close_to_tell": 2}, "mean_difference": -5.49, "mean_absolute_difference_as_percent_of_the_mean_size": 1.2, "mean_absolute_difference_in_changes_between_members_as_percent_of_their_mean_size": 25.6}, "ωB97M(2) against ωB97M-V": {"on_each_member's_sign": {"agree": 7, "disagree": 0}, "on_each_pair's_order": {"agree": 21, "disagree": 0}, "mean_difference": -4.6, "mean_absolute_difference_as_percent_of_the_mean_size": 0.9, "mean_absolute_difference_in_changes_between_members_as_percent_of_their_mean_size": 11.8}, "CCSD(T) against ωB97M-V": {"on_each_member's_sign": {"agree": 6, "disagree": 0}, "on_each_pair's_order": {"agree": 14, "disagree": 0, "too_close_to_tell": 1}, "mean_difference": -5.63, "mean_absolute_difference_as_percent_of_the_mean_size": 1.1, "mean_absolute_difference_in_changes_between_members_as_percent_of_their_mean_size": 14.7}}}, {"quantity": "the length of the bond that breaks, in Å", "methods_and_checks": ["Relaxed in PBE0-D3(BJ), in the DFT code. On 33 measured gas-phase bond lengths, PBE0-D3(BJ) is off by a mean of 0.009 Å (0.5%), and passes the marks that were set beforehand."], "members": [{"member": "HfF3Cl (Z = F)", "PBE0-D3(BJ)": 2.324}, {"member": "HfCl4 (Z = Cl)", "PBE0-D3(BJ)": 2.302}, {"member": "HfCl(NH2)3 (Z = NH2, amido)", "PBE0-D3(BJ)": 2.369}, {"member": "HfCl(NMe2)3 (Z = NMe2, dimethylamido)", "PBE0-D3(BJ)": 2.39}, {"member": "HfCl(OH)3 (Z = OH, hydroxo)", "PBE0-D3(BJ)": 2.361}, {"member": "HfCl(OMe)3 (Z = OMe, methoxo)", "PBE0-D3(BJ)": 2.37}, {"member": "HfCl(OiPr)3 (Z = OiPr, isopropoxo)", "PBE0-D3(BJ)": 2.375}]}]}